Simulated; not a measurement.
{"formula": "Ba2Mg2As2O", "space_group": "P6_3/mmc", "property": "band gap", "method": {"name": "HSE06, without phonons or spin–orbit coupling, but for the values that name the coupling", "program": "dft", "known_error": "In our tests on 150 semiconductors to which it gave 1 to 4 eV, HSE06 missed the measured gap by 0.3 eV on average, and was up to about 1 eV too narrow in ionic ones."}, "notes": ["In our tests on 16 gaps under 4 eV, HSE06 with the coupling was 0.2 eV narrower than measured on average, and it can be 1 eV narrower in an ionic crystal."], "values": {"band_gap_eV": 1.74, "gap_type": "indirect", "valence_top_at": "Γ", "conduction_bottom_at": "M", "least_direct_gap_eV": 2.11, "least_direct_gap_at": "M", "band_gap_with_spin_orbit_eV": 1.66}, "structure": {"cell": {"a": 4.533, "c": 19.442}, "sites": [["Ba", "2a", 0, 0, 0], ["Ba", "2b", 0, 0, 0.25], ["Mg", "4f", "1/3", "2/3", 0.1472], ["As", "4f", "1/3", "2/3", 0.6104], ["O", "2c", "1/3", "2/3", 0.25]], "relaxed_in": "r²SCAN+rVV10", "starting_structure": "a calculated one from the Open Quantum Materials Database"}, "ground_state": {"method": "r²SCAN+rVV10", "program": "dft", "energy_above_hull_meV_per_atom": 67, "band_gap_eV": 1.45, "magnetic_order": "none"}, "notes_on_the_results": {"notes": ["The gap with spin–orbit coupling is HSE06's, less the 0.08 eV that the coupling takes from the gap in r²SCAN on this structure."]}, "run_times": {"this_property": ["HSE06 single point (14 atoms, 72 k-points): 19 s on 16 vCPUs (AMD EPYC).", "r²SCAN single point, 2 runs (14 atoms): 11 s (50 k-points) and 14 s (128 k-points) on 4 vCPUs (AMD EPYC).", "r²SCAN single point with band energies (14 atoms, 50 k-points, bands at 44 k-points): 9 s on 16 vCPUs (AMD EPYC).", "r²SCAN single point with band energies (14 atoms, 50 k-points, bands at 19 k-points): 16 s on 4 vCPUs (AMD EPYC).", "r²SCAN+SOC single point with band energies (14 atoms, 50 k-points, with a search for the band edges over many further k-points): 13 s on 16 vCPUs (AMD EPYC).", "Together these used 14 vCPU-minutes.", "Of these, the runs added for a study of the band edges with spin–orbit coupling (methods run: r²SCAN, r²SCAN+SOC) used 8.6 vCPU-minutes.", "A calculation may also rest on runs that weren't added for it."]}}